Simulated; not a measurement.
{"formula": "Mg2RhGa3", "space_group": "C2/c", "property": "plasma frequency and Fermi velocity", "method": {"name": "r²SCAN", "program": "The DFT code and BoltzTraP2 26.3.1", "known_error": "In our tests on 28 metals, its plasma frequencies missed the measured ones by 13% in the median and were mostly too high, most of all in the magnets Fe and FeSn, at 1.7 and 2.6 times the measured."}, "notes": ["BoltzTraP2 interpolated the bands from 2190 irreducible k-points. The sums over the Fermi surface are at 300 K, without spin–orbit coupling. The plasma frequency is Drude's, unscreened. All electrons are taken to have one mean free path λ, which isn't calculated. Correlations that make electrons heavier are left out."], "values": {"plasma_frequency_eV": 3.82, "rms_fermi_velocity_1e5_m_per_s": 6.46, "resistivity_times_mean_free_path_1e-16_ohm_m2": 23.3, "lowest_plasma_frequency_eV": 3.49, "highest_plasma_frequency_eV": 4.3, "resistivity_times_mean_free_path_along_best_axis_1e-16_ohm_m2": 19.3, "resistivity_times_mean_free_path_along_worst_axis_1e-16_ohm_m2": 26.8}, "structure": {"cell": {"a": 7.016, "b": 6.504, "c": 9.39, "beta": 110.6}, "sites": [["Mg", "8f", 0.122, 0.1708, 0.0702], ["Rh", "4e", 0, 0.8511, 0.25], ["Ga", "4e", 0, 0.4751, 0.25], ["Ga", "8f", 0.2526, 0.3473, 0.6229]], "relaxed_in": "r²SCAN", "starting_structure": "a calculated one from the Alexandria database"}, "ground_state": {"method": "r²SCAN", "program": "dft", "energy_above_hull_meV_per_atom": 93, "magnetic_order": "none"}, "notes_on_the_results": {"notes": ["The plasma frequency is 4.30 eV at 7° from the normal to the ab plane, 3.63 at 7° from a and 3.49 along b, with a root mean square of 3.82. On their own k-mesh, these sums have 0.22 states per eV and atom at the Fermi level.", "The resistivity times λ is 19.3 × 10⁻¹⁶ Ω m² at 3° from the normal to the ab plane, 25.2 along b and 26.8 at 3° from a, with a harmonic mean of 23.3.", "The remaining notes are on the crystal's structure and ground state.", "Another structure of this formula, one from Alexandria in space group P6_3/mmc, lies 85 meV per atom below the crystal."]}, "run_times": {"this_property": ["r²SCAN single point with band energies, 8 runs (12 atoms, 243 k-points): from 10 s (bands at 304 k-points) to 39 s (bands at 814 k-points) on 16 vCPUs, summing to 3.2 min.", "BoltzTraP2, band interpolation and Boltzmann transport, 4 runs (12 atoms, 4 bands): from 4 s (101 irreducible k-points) to 25 s (2,190 irreducible k-points) on 4 vCPUs (AMD EPYC), summing to 39 s.", "Together these used 54 vCPU-minutes."]}}